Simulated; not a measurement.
{"formula": "CaCu3Mn3RuO12", "space_group": "R-3", "property": "magnetic moments under pressure", "method": {"name": "r²SCAN+U (U = 1.7 eV on Mn), from cells of slightly less and more volume with the shape and atoms relaxed, at 0 K", "program": "dft", "known_error": "In our tests of r²SCAN on three strongly magnetic metals, the net moment's fall with pressure was within 12% of the measured one in two of them, but three times too small in YFe₂, and in 29 crystals whose d ln m/d ln V was 1 or more, another meta-GGA found no magnetic order in half, and typically differed by a factor of two in the rest."}, "notes": ["The remaining notes are on the crystal's structure and ground state.", "r²SCAN binds monovalent Cu in oxides too weakly against divalent Cu and the metal, by about 0.1 eV for each Cu atom in our test against measurement. So it makes Cu₂O unstable against CuO and Cu, though the real one is stable.", "r²SCAN+U can choose the wrong magnetic order, or give one to a crystal that really has none."], "caution": "The crystal's structure or ground state is in some doubt; see the notes after the results.", "values": {"log_moment_slope_with_log_volume": 1.11, "hydrostatic_bulk_modulus_GPa": 202}, "structure": {"cell": {"a": 10.316, "c": 6.311}, "sites": [["Ca", "3a", 0, 0, 0], ["Cu", "9e", 0.5, 0, 0], ["Mn", "9d", 0.5, 0, 0.5], ["Ru", "3b", 0, 0, 0.5], ["O", "18f", 0.0177, 0.1618, 0.6805], ["O", "18f", 0.0423, 0.2625, 0.0846]], "relaxed_in": "r²SCAN+U (U = 1.7 eV on Mn)", "starting_structure": "a calculated one from the Materials Project"}, "ground_state": {"method": "r²SCAN+U", "program": "dft", "energy_above_hull_meV_per_atom": 13, "magnetic_order": "ferrimagnetic"}, "notes_on_the_results": {"notes": ["With 2% less and more volume (steps of 0.02 in ln V), and the shape and atoms relaxed, in the same magnetic order, the pressure changes by +4.20 and −3.88 GPa, which is a bulk modulus of 202 GPa. Each 1% of volume changes a by 0.34% and c by 0.32%.", "The integral of the spin density's size, which is 0.75 μB per atom, changes by −2.27% when squeezed and by +2.15% when stretched, so d ln m/d ln V is 1.11. The net moment changes by −0.171 and +0.111 μB per formula unit.", "The remaining notes are on the crystal's structure and ground state.", "The crystal comes out as a metal with its U, which suits insulators: a U favours moments, and an order of charges or orbitals that would open a gap can be missed.", "The ground state leaves out spin–orbit coupling, which is strong on Ru, and can change or remove the moments, and with them the order and any gap."]}, "run_times": {"this_property": ["r²SCAN+U relaxation in a fixed cell, 5 runs (20 atoms, 8×8×8 k-mesh, spin-polarised): from 69 s (1 step) to 2.1 min (4 steps) on 16 vCPUs (Intel Xeon), summing to 8.2 min."]}}